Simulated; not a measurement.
{"series": "W adatoms at steps of Os", "what_changes": "the step", "about": "These values are gathered from the members' own records, and the series may have further members that aren't given here. A pair of members is compared in the methods that have both. The methods disagree on it if two put it in opposite orders, each by more than any stated margin, and it's otherwise too close to tell if one is within that margin. Signs are counted likewise. A percentage is null where the mean size is within the margin. Agreement between methods doesn't show that they're right.", "quantities": [{"quantity": "barrier for hopping along the step's foot, in eV", "methods_and_checks": ["Plane-wave PAW in the DFT code. Sites and paths were searched on a learned potential that was corrected to each member's first method, and were converged in every semilocal one, while any hybrid's values are single points. The steps lie only four to six rows apart, and wider terraces weren't tried. That, the slab's thinness and its k-mesh can each move a small value by a large part of itself. A barrier for hopping is the highest saddle on the lowest route that was found from the adatom's lowest site to a copy of it, less that site's energy. Against 5 measured barriers along steps, r²SCAN+rVV10's median error is 35% (0.27 eV), and against 10 measured Ehrlich–Schwoebel barriers it is 0.15 eV (120% of their mean size), with 0.68 eV the worst. PBEsol's are 39% and 136%, and RPBE's 30% and 98%. Always guessing the median measured value would err by 18% and 0.05 eV (44%), so both miss our marks. It was noticed afterwards that one measured descent probably counts from a trap at the step's brink. Counted so, r²SCAN+rVV10's median error falls to 0.10 eV (85%), which still misses. Real steps have kinks, at which descent can be easier."], "members": [{"member": "a B step (with a triangular microfacet) of Os(0001)", "r²SCAN+rVV10": 1.13, "PBEsol": 1.1, "RPBE": 1.032}, {"member": "an A step (with a square microfacet) of Os(0001)", "r²SCAN+rVV10": 1.567, "PBEsol": 1.573, "RPBE": 1.465}], "agreement": {"margin": 0.02, "all methods": {"on_each_member's_sign": {"agree": 2, "disagree": 0}, "on_each_pair's_order": {"agree": 1, "disagree": 0}}, "PBEsol against r²SCAN+rVV10": {"on_each_member's_sign": {"agree": 2, "disagree": 0}, "on_each_pair's_order": {"agree": 1, "disagree": 0}, "mean_difference": -0.012, "mean_absolute_difference_as_percent_of_the_mean_size": 1.3, "mean_absolute_difference_in_changes_between_members_as_percent_of_their_mean_size": 8.2}, "RPBE against r²SCAN+rVV10": {"on_each_member's_sign": {"agree": 2, "disagree": 0}, "on_each_pair's_order": {"agree": 1, "disagree": 0}, "mean_difference": -0.1, "mean_absolute_difference_as_percent_of_the_mean_size": 7.4, "mean_absolute_difference_in_changes_between_members_as_percent_of_their_mean_size": 0.9}}}, {"quantity": "Ehrlich–Schwoebel barrier, by a hop, in eV", "methods_and_checks": ["Plane-wave PAW in the DFT code. Sites and paths were searched on a learned potential that was corrected to each member's first method, and were converged in every semilocal one, while any hybrid's values are single points. The steps lie only four to six rows apart, and wider terraces weren't tried. That, the slab's thinness and its k-mesh can each move a small value by a large part of itself. An Ehrlich–Schwoebel barrier is the descent's saddle less that of the terrace's hop. Against 5 measured barriers along steps, r²SCAN+rVV10's median error is 35% (0.27 eV), and against 10 measured Ehrlich–Schwoebel barriers it is 0.15 eV (120% of their mean size), with 0.68 eV the worst. PBEsol's are 39% and 136%, and RPBE's 30% and 98%. Always guessing the median measured value would err by 18% and 0.05 eV (44%), so both miss our marks. It was noticed afterwards that one measured descent probably counts from a trap at the step's brink. Counted so, r²SCAN+rVV10's median error falls to 0.10 eV (85%), which still misses. Real steps have kinks, at which descent can be easier."], "members": [{"member": "a B step (with a triangular microfacet) of Os(0001)", "r²SCAN+rVV10": 0.383, "PBEsol": 0.434, "RPBE": 0.302}, {"member": "an A step (with a square microfacet) of Os(0001)", "r²SCAN+rVV10": 0.531, "PBEsol": 0.668, "RPBE": 0.477}], "agreement": {"margin": 0.02, "all methods": {"on_each_member's_sign": {"agree": 2, "disagree": 0}, "on_each_pair's_order": {"agree": 1, "disagree": 0}}, "PBEsol against r²SCAN+rVV10": {"on_each_member's_sign": {"agree": 2, "disagree": 0}, "on_each_pair's_order": {"agree": 1, "disagree": 0}, "mean_difference": 0.094, "mean_absolute_difference_as_percent_of_the_mean_size": 20.6, "mean_absolute_difference_in_changes_between_members_as_percent_of_their_mean_size": 58.1}, "RPBE against r²SCAN+rVV10": {"on_each_member's_sign": {"agree": 2, "disagree": 0}, "on_each_pair's_order": {"agree": 1, "disagree": 0}, "mean_difference": -0.0675, "mean_absolute_difference_as_percent_of_the_mean_size": 14.8, "mean_absolute_difference_in_changes_between_members_as_percent_of_their_mean_size": 18.2}}}, {"quantity": "Ehrlich–Schwoebel barrier, by exchange, in eV", "methods_and_checks": ["Plane-wave PAW in the DFT code. Sites and paths were searched on a learned potential that was corrected to each member's first method, and were converged in every semilocal one, while any hybrid's values are single points. The steps lie only four to six rows apart, and wider terraces weren't tried. That, the slab's thinness and its k-mesh can each move a small value by a large part of itself. An Ehrlich–Schwoebel barrier is the descent's saddle less that of the terrace's hop. Against 5 measured barriers along steps, r²SCAN+rVV10's median error is 35% (0.27 eV), and against 10 measured Ehrlich–Schwoebel barriers it is 0.15 eV (120% of their mean size), with 0.68 eV the worst. PBEsol's are 39% and 136%, and RPBE's 30% and 98%. Always guessing the median measured value would err by 18% and 0.05 eV (44%), so both miss our marks. It was noticed afterwards that one measured descent probably counts from a trap at the step's brink. Counted so, r²SCAN+rVV10's median error falls to 0.10 eV (85%), which still misses. Real steps have kinks, at which descent can be easier."], "members": [{"member": "a B step (with a triangular microfacet) of Os(0001)", "r²SCAN+rVV10": 0.433, "PBEsol": 0.424, "RPBE": 0.401}, {"member": "an A step (with a square microfacet) of Os(0001)", "r²SCAN+rVV10": 0.247, "PBEsol": 0.261, "RPBE": 0.239}], "agreement": {"margin": 0.02, "all methods": {"on_each_member's_sign": {"agree": 2, "disagree": 0}, "on_each_pair's_order": {"agree": 1, "disagree": 0}}, "PBEsol against r²SCAN+rVV10": {"on_each_member's_sign": {"agree": 2, "disagree": 0}, "on_each_pair's_order": {"agree": 1, "disagree": 0}, "mean_difference": 0.0025, "mean_absolute_difference_as_percent_of_the_mean_size": 3.4, "mean_absolute_difference_in_changes_between_members_as_percent_of_their_mean_size": 12.4}, "RPBE against r²SCAN+rVV10": {"on_each_member's_sign": {"agree": 2, "disagree": 0}, "on_each_pair's_order": {"agree": 1, "disagree": 0}, "mean_difference": -0.02, "mean_absolute_difference_as_percent_of_the_mean_size": 5.9, "mean_absolute_difference_in_changes_between_members_as_percent_of_their_mean_size": 12.9}}}, {"quantity": "energy at the step's foot, from the terrace, in eV", "methods_and_checks": ["Plane-wave PAW in the DFT code. Sites and paths were searched on a learned potential that was corrected to each member's first method, and were converged in every semilocal one, while any hybrid's values are single points. The steps lie only four to six rows apart, and wider terraces weren't tried. That, the slab's thinness and its k-mesh can each move a small value by a large part of itself. It is negative where the step's foot binds the adatom more strongly than the terrace does. It wasn't checked against measurements."], "members": [{"member": "a B step (with a triangular microfacet) of Os(0001)", "r²SCAN+rVV10": -0.821, "PBEsol": -0.892, "RPBE": -0.656}, {"member": "an A step (with a square microfacet) of Os(0001)", "r²SCAN+rVV10": -1.676, "PBEsol": -1.649, "RPBE": -1.421}], "agreement": {"margin": 0.02, "all methods": {"on_each_member's_sign": {"agree": 2, "disagree": 0}, "on_each_pair's_order": {"agree": 1, "disagree": 0}}, "PBEsol against r²SCAN+rVV10": {"on_each_member's_sign": {"agree": 2, "disagree": 0}, "on_each_pair's_order": {"agree": 1, "disagree": 0}, "mean_difference": -0.022, "mean_absolute_difference_as_percent_of_the_mean_size": 3.9, "mean_absolute_difference_in_changes_between_members_as_percent_of_their_mean_size": 11.5}, "RPBE against r²SCAN+rVV10": {"on_each_member's_sign": {"agree": 2, "disagree": 0}, "on_each_pair's_order": {"agree": 1, "disagree": 0}, "mean_difference": 0.21, "mean_absolute_difference_as_percent_of_the_mean_size": 16.8, "mean_absolute_difference_in_changes_between_members_as_percent_of_their_mean_size": 10.5}}}, {"quantity": "adsorption energy at the step's foot, in eV", "methods_and_checks": ["Plane-wave PAW in the DFT code. Sites and paths were searched on a learned potential that was corrected to each member's first method, and were converged in every semilocal one, while any hybrid's values are single points. The steps lie only four to six rows apart, and wider terraces weren't tried. That, the slab's thinness and its k-mesh can each move a small value by a large part of itself. An adsorption energy is from the clean slab and the free atom, and is negative where the atom binds. Against 26 measured adsorption energies of metal atoms, nearly all on metals, r²SCAN+rVV10's median error is 26% (0.53 eV; always guessing the measured median gives 15%), and it binds too strongly in 21. That misses our mark of 10%."], "members": [{"member": "a B step (with a triangular microfacet) of Os(0001)", "r²SCAN+rVV10": -7.55, "PBEsol": -8.394, "RPBE": -6.878}, {"member": "an A step (with a square microfacet) of Os(0001)", "r²SCAN+rVV10": -8.438, "PBEsol": -9.189, "RPBE": -7.675}], "agreement": {"margin": 0.02, "all methods": {"on_each_member's_sign": {"agree": 2, "disagree": 0}, "on_each_pair's_order": {"agree": 1, "disagree": 0}}, "PBEsol against r²SCAN+rVV10": {"on_each_member's_sign": {"agree": 2, "disagree": 0}, "on_each_pair's_order": {"agree": 1, "disagree": 0}, "mean_difference": -0.797, "mean_absolute_difference_as_percent_of_the_mean_size": 10.0, "mean_absolute_difference_in_changes_between_members_as_percent_of_their_mean_size": 10.5}, "RPBE against r²SCAN+rVV10": {"on_each_member's_sign": {"agree": 2, "disagree": 0}, "on_each_pair's_order": {"agree": 1, "disagree": 0}, "mean_difference": 0.718, "mean_absolute_difference_as_percent_of_the_mean_size": 9.0, "mean_absolute_difference_in_changes_between_members_as_percent_of_their_mean_size": 10.2}}}]}